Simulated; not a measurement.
{"formula": "Cd2(OH)3Cl", "space_group": "Pnma", "property": "elastic stiffness", "method": {"name": "r²SCAN, from the stresses under strains of about 1% with the atoms relaxed, at 0 K", "program": "dft", "known_error": "In our tests of r²SCAN on semiconductors and insulators without moments, the bulk modulus was typically 6% from the measured one (167 crystals), and the shear modulus 4%, mostly too high (57)."}, "notes": ["The constants are the independent ones, in Voigt's notation, with x along a and y in the plane of a and b.", "The first three moduli are a polycrystal's, as Hill's means of Reuss's and Voigt's bounds, and they give the sound speeds and the Debye temperature. The hydrostatic bulk modulus is a single crystal's, in the limit of zero pressure. The minimum conductivity is Cahill's estimate of what vibrations alone would carry in the same solid fully disordered, at high temperature, and isn't the crystal's.", "An elastically stable crystal can still have unstable vibrations.", "The remaining notes are on the crystal's structure and ground state.", "The gap in r²SCAN is typically 20 to 30% too narrow, by our tests."], "structure": {"cell": {"a": 6.806, "b": 7.456, "c": 9.932}, "sites": [["Cd", "4a", 0, 0, 0], ["Cd", "4c", 0.1861, 0.25, 0.2632], ["O", "4c", 0.1803, 0.25, 0.0278], ["O", "8d", 0.061, 0.5526, 0.7812], ["H", "4c", 0.3092, 0.25, 0.9873], ["H", "8d", 0.079, 0.0487, 0.7219], ["Cl", "4c", 0.1908, 0.25, 0.5394]], "relaxed_in": "r²SCAN", "starting_structure": "a calculated one from the Materials Project"}, "values": {"bulk_modulus_GPa": 36.2, "shear_modulus_GPa": 14.7, "young_modulus_GPa": 38.8, "poisson_ratio": 0.32, "elastically_stable": true, "elastic_constants_GPa": {"C11": 57.2, "C12": 19.5, "C13": 27.2, "C22": 55.8, "C23": 33.6, "C33": 53.0, "C44": 22.8, "C55": 15.8, "C66": 10.4}, "density_g_per_cm3": 4.1, "hydrostatic_bulk_modulus_GPa": 36.0, "bulk_modulus_bounds_GPa": [36.0, 36.3], "shear_modulus_bounds_GPa": [13.9, 15.5], "universal_anisotropy_index": 0.6, "bulk_over_shear_modulus": 2.46, "young_moduli_along_x_y_z_GPa": [43.1, 34.4, 28.0], "linear_compressibilities_along_x_y_z_per_TPa": [10.7, 9.91, 7.07], "longitudinal_sound_speed_km_per_s": 3.69, "transverse_sound_speed_km_per_s": 1.89, "mean_sound_speed_km_per_s": 2.12, "debye_temperature_K": 262, "minimum_lattice_thermal_conductivity_W_per_m_K": 0.72}, "ground_state": {"method": "r²SCAN", "program": "dft", "energy_above_hull_meV_per_atom": 0, "magnetic_order": "none"}, "run_times": {"this_property": ["r²SCAN relaxation in a fixed cell for the elastic constants, 7 runs (36 atoms, 36 k-points): from 11 s (2 steps) to 28 s (5 steps) on 16 vCPUs (AMD EPYC), summing to 2.4 min."]}}